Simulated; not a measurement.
{"material": "amorphous P₀.₉Tb₀.₁O₂.₄ on GaN", "family": "amorphous insulators on GaN and silicon carbide", "design": {"channel": "GaN", "host": "P", "guest": "Tb", "share": 0.1, "nitrogen": 0}, "what": "one periodic stack of amorphous P₀.₉Tb₀.₁O₂.₄ and GaN(0001), with two interfaces", "formula": "Ga120Tb3H18N120O86P29", "method": "Quenched from the melt with the learned potential PET-MAD, and partly relaxed in r²SCAN (our DFT code) with the channel's inner planes held. The barriers use this stack's line-up, HSE06 edges for the channel, and dielectric-dependent PBE0 edges for the vibrating glass. The channel is two mirrored halves, whose backs are capped with hydrogen and face each other across a gap.", "check_against_measurements": {"summary": "Barriers for holes were compared with 18 photoemission values from three groups, mostly of simple oxides on GaN. A change of insulator within one group's values was 0.63 eV off, against 1.03 eV for predicting no change, but among the metal oxides alone it was hardly better than predicting no change. Barriers for electrons failed the same check (1.6 eV off, no better than no change), and oxynitrides, the interface's own dipole and the other properties are unchecked.", "properties": {"barrier for holes": {"bar": "missed, with an error in a change of 0.63 eV, where 0.5 was allowed and predicting no change gives 1.03", "least_change_taken_as_resolved": "0.65 eV"}}, "failed": {"barrier for electrons": "an error in a change of 1.63 eV, against a bar of 0.50 and 1.60 for predicting no change"}}, "known_limit": "Against 12 measured cases on GaN and SiC, ten of this method's conduction edges were within about 0.8 eV, as often high as low. MgO's was about 3 eV too low, and that of an oxide of Al and Ti 1.5 eV too high. So a change in the barrier for electrons between insulators was no better than predicting none. Where our DFT code holds a lanthanide's 4f shell in the core, it uses pslibrary's PAW files with an added f projector. That projector was set by agreement with VASP, so a repeat in VASP isn't wholly independent.", "caveats": ["The learned potential treated Tb as Y. DFT has Tb with its 4f shell in the core, so the edges leave out any 4f levels.", "By our own rule, a cell is partly crystallised if its cations' strongest Bragg peak is over half a perfect crystal's. Glassy ones have 0.15 to 0.4 of it, and some lie between.", "The hybrid's gaps of these glasses can miss those of real films by about 2 eV either way. Silica's is 9.9 eV against a measured 8.9 (Afanas'ev and Stesmans, 2000), and MgO's barriers on GaN are 2.3 eV for holes and 0.1 for electrons, against a measured 1.2 and 2.8 (Supardan and colleagues, 2019)."], "quench_ps": 13.8, "partly_crystallised": false, "strongest_bragg_peak_of_the_cations": 0.266, "barriers_ev": {"electrons": 5.398, "holes": 0.619}, "r2scan_gap_at_one_k_point_ev": 0.183, "largest_force_left_ev_angstrom": 0.098, "structure_from_learned_potential": {"lattice_angstrom": [[9.567, 5.524, 0.0], [-9.567, 5.524, 0.0], [0.0, 0.0, 48.563]], "sites_fractional": [["Ga", 0.0098, 0.505, 0.5783], ["Ga", 0.1677, 0.8335, 0.578], ["Ga", 0.0101, 0.0087, 0.581], ["Ga", 0.1724, 0.338, 0.5776], ["Ga", 0.3352, 0.668, 0.575], ["Ga", 0.334, 0.1671, 0.578], ["Ga", 0.5073, 0.4969, 0.5772], ["Ga", 0.667, 0.8304, 0.5781], ["Ga", 0.5012, 0.0005, 0.5757], ["Ga", 0.6683, 0.3319, 0.575], ["Ga", 0.8386, 0.6717, 0.5781], ["Ga", 0.8363, 0.1659, 0.578], ["N", 0.1687, 0.668, 0.5623], ["N", 0.3345, 0.0011, 0.565], ["N", 0.1708, 0.1717, 0.5646], ["N", 0.341, 0.5007, 0.5649], ["N", 0.5049, 0.8355, 0.5644], ["N", 0.5028, 0.3306, 0.563], ["N", 0.6703, 0.6666, 0.5649], ["N", 0.8343, 0.9971, 0.5659], ["N", 0.6698, 0.1668, 0.5632], ["N", 0.8374, 0.5017, 0.5666], ["N", 0.0018, 0.8367, 0.5649], ["N", 0.0023, 0.3338, 0.5655], ["Ga", 0.1664, 0.6671, 0.5234], ["Ga", 0.3328, 0.0, 0.5244], ["Ga", 0.1666, 0.1666, 0.5246], ["Ga", 0.3341, 0.4993, 0.5242], ["Ga", 0.5012, 0.8337, 0.5239], ["Ga", 0.4996, 0.3325, 0.5235], ["Ga", 0.6674, 0.6668, 0.5244], ["Ga", 0.834, 0.9994, 0.5251], ["Ga", 0.6673, 0.1666, 0.5235], ["Ga", 0.8348, 0.501, 0.5247], ["Ga", 0.0006, 0.8345, 0.5248], ["Ga", 0.0002, 0.3334, 0.5247], ["N", 0.0, 0.5, 0.5111], ["N", 0.1667, 0.8333, 0.5111], ["N", 0.0, 0.0, 0.5111], ["N", 0.1667, 0.3333, 0.5111], ["N", 0.3333, 0.6667, 0.5111], ["N", 0.3333, 0.1667, 0.5111], ["N", 0.5, 0.5, 0.5111], ["N", 0.6667, 0.8333, 0.5111], ["N", 0.5, 0.0, 0.5111], ["N", 0.6667, 0.3333, 0.5111], ["N", 0.8333, 0.6667, 0.5111], ["N", 0.8333, 0.1667, 0.5111], ["Ga", 0.0, 0.5, 0.4708], ["Ga", 0.1667, 0.8333, 0.4708], ["Ga", 0.0, 0.0, 0.4708], ["Ga", 0.1667, 0.3333, 0.4708], ["Ga", 0.3333, 0.6667, 0.4708], ["Ga", 0.3333, 0.1667, 0.4708], ["Ga", 0.5, 0.5, 0.4708], ["Ga", 0.6667, 0.8333, 0.4708], ["Ga", 0.5, 0.0, 0.4708], ["Ga", 0.6667, 0.3333, 0.4708], ["Ga", 0.8333, 0.6667, 0.4708], ["Ga", 0.8333, 0.1667, 0.4708], ["N", 0.1667, 0.6667, 0.4576], ["N", 0.3333, 1.0, 0.4576], ["N", 0.1667, 0.1667, 0.4576], ["N", 0.3333, 0.5, 0.4576], ["N", 0.5, 0.8333, 0.4576], ["N", 0.5, 0.3333, 0.4576], ["N", 0.6667, 0.6667, 0.4576], ["N", 0.8333, 1.0, 0.4576], ["N", 0.6667, 0.1667, 0.4576], ["N", 0.8333, 0.5, 0.4576], ["N", 0.0, 0.8333, 0.4576], ["N", 1.0, 0.3333, 0.4576], ["Ga", 0.1667, 0.6667, 0.4173], ["Ga", 0.3333, 1.0, 0.4173], ["Ga", 0.1667, 0.1667, 0.4173], ["Ga", 0.3333, 0.5, 0.4173], ["Ga", 0.5, 0.8333, 0.4173], ["Ga", 0.5, 0.3333, 0.4173], ["Ga", 0.6667, 0.6667, 0.4173], ["Ga", 0.8333, 1.0, 0.4173], ["Ga", 0.6667, 0.1667, 0.4173], ["Ga", 0.8333, 0.5, 0.4173], ["Ga", 0.0, 0.8333, 0.4173], ["Ga", 1.0, 0.3333, 0.4173], ["N", 0.0, 0.5, 0.4041], ["N", 0.1667, 0.8333, 0.4041], ["N", 0.0, 0.0, 0.4041], ["N", 0.1667, 0.3333, 0.4041], ["N", 0.3333, 0.6667, 0.4041], ["N", 0.3333, 0.1667, 0.4041], ["N", 0.5, 0.5, 0.4041], ["N", 0.6667, 0.8333, 0.4041], ["N", 0.5, 0.0, 0.4041], ["N", 0.6667, 0.3333, 0.4041], ["N", 0.8333, 0.6667, 0.4041], ["N", 0.8333, 0.1667, 0.4041], ["Ga", 0.0, 0.5, 0.3638], ["Ga", 0.1667, 0.8333, 0.3638], ["Ga", 0.0, 0.0, 0.3638], ["Ga", 0.1667, 0.3333, 0.3638], ["Ga", 0.3333, 0.6667, 0.3638], ["Ga", 0.3333, 0.1667, 0.3638], ["Ga", 0.5, 0.5, 0.3638], ["Ga", 0.6667, 0.8333, 0.3638], ["Ga", 0.5, 0.0, 0.3638], ["Ga", 0.6667, 0.3333, 0.3638], ["Ga", 0.8333, 0.6667, 0.3638], ["Ga", 0.8333, 0.1667, 0.3638], ["N", 0.1667, 0.6667, 0.3507], ["N", 0.3333, 1.0, 0.3507], ["N", 0.1667, 0.1667, 0.3507], ["N", 0.3333, 0.5, 0.3507], ["N", 0.5, 0.8333, 0.3507], ["N", 0.5, 0.3333, 0.3507], ["N", 0.6667, 0.6667, 0.3507], ["N", 0.8333, 1.0, 0.3507], ["N", 0.6667, 0.1667, 0.3507], ["N", 0.8333, 0.5, 0.3507], ["N", 0.0, 0.8333, 0.3507], ["N", 1.0, 0.3333, 0.3507], ["H", 0.3333, 1.0, 0.3297], ["H", 0.1667, 0.1667, 0.3297], ["H", 0.3333, 0.5, 0.3297], ["H", 0.5, 0.8333, 0.3297], ["H", 0.6667, 0.6667, 0.3297], ["H", 0.6667, 0.1667, 0.3297], ["H", 0.8333, 0.5, 0.3297], ["H", 0.0, 0.8333, 0.3297], ["H", 1.0, 0.3333, 0.3297], ["Ga", 0.0004, 0.4963, 0.0019], ["Ga", 0.1646, 0.83, 0.0003], ["Ga", 0.0013, 0.9929, 0.9992], ["Ga", 0.1649, 0.3297, 0.0013], ["Ga", 0.3335, 0.6624, 0.0017], ["Ga", 0.336, 0.1656, 0.0001], ["Ga", 0.5009, 0.4961, 0.0019], ["Ga", 0.6663, 0.8283, 0.0007], ["Ga", 0.4998, 0.9905, 0.9985], ["Ga", 0.666, 0.3303, 0.0011], ["Ga", 0.8377, 0.6667, 0.9998], ["Ga", 0.8359, 0.165, 0.0013], ["N", 0.1675, 0.6645, 0.0132], ["N", 0.3361, 0.9972, 0.0115], ["N", 0.167, 0.1625, 0.0122], ["N", 0.3331, 0.4954, 0.0135], ["N", 0.5008, 0.8297, 0.0144], ["N", 0.5001, 0.3295, 0.0149], ["N", 0.6688, 0.6636, 0.013], ["N", 0.8345, 0.9959, 0.0122], ["N", 0.6644, 0.1605, 0.0119], ["N", 0.8331, 0.4974, 0.0129], ["N", 0.0009, 0.8306, 0.0148], ["N", 0.0001, 0.3302, 0.0154], ["Ga", 0.1668, 0.6668, 0.0536], ["Ga", 0.334, 0.9997, 0.0528], ["Ga", 0.1666, 0.1657, 0.0531], ["Ga", 0.3332, 0.4993, 0.0538], ["Ga", 0.5004, 0.8335, 0.0539], ["Ga", 0.4998, 0.3326, 0.0542], ["Ga", 0.6676, 0.6665, 0.0535], ["Ga", 0.834, 0.9993, 0.0531], ["Ga", 0.6659, 0.1654, 0.0531], ["Ga", 0.8333, 0.5002, 0.0535], ["Ga", 0.0001, 0.8332, 0.0539], ["Ga", 0.0001, 0.3331, 0.0545], ["N", 0.0, 0.5, 0.0667], ["N", 0.1667, 0.8333, 0.0667], ["N", 0.0, 0.0, 0.0667], ["N", 0.1667, 0.3333, 0.0667], ["N", 0.3333, 0.6667, 0.0667], ["N", 0.3333, 0.1667, 0.0667], ["N", 0.5, 0.5, 0.0667], ["N", 0.6667, 0.8333, 0.0667], ["N", 0.5, 0.0, 0.0667], ["N", 0.6667, 0.3333, 0.0667], ["N", 0.8333, 0.6667, 0.0667], ["N", 0.8333, 0.1667, 0.0667], ["Ga", 0.0, 0.5, 0.107], ["Ga", 0.1667, 0.8333, 0.107], ["Ga", 0.0, 0.0, 0.107], ["Ga", 0.1667, 0.3333, 0.107], ["Ga", 0.3333, 0.6667, 0.107], ["Ga", 0.3333, 0.1667, 0.107], ["Ga", 0.5, 0.5, 0.107], ["Ga", 0.6667, 0.8333, 0.107], ["Ga", 0.5, 0.0, 0.107], ["Ga", 0.6667, 0.3333, 0.107], ["Ga", 0.8333, 0.6667, 0.107], ["Ga", 0.8333, 0.1667, 0.107], ["N", 0.1667, 0.6667, 0.1201], ["N", 0.3333, 1.0, 0.1201], ["N", 0.1667, 0.1667, 0.1201], ["N", 0.3333, 0.5, 0.1201], ["N", 0.5, 0.8333, 0.1201], ["N", 0.5, 0.3333, 0.1201], ["N", 0.6667, 0.6667, 0.1201], ["N", 0.8333, 1.0, 0.1201], ["N", 0.6667, 0.1667, 0.1201], ["N", 0.8333, 0.5, 0.1201], ["N", 0.0, 0.8333, 0.1201], ["N", 1.0, 0.3333, 0.1201], ["Ga", 0.1667, 0.6667, 0.1604], ["Ga", 0.3333, 1.0, 0.1604], ["Ga", 0.1667, 0.1667, 0.1604], ["Ga", 0.3333, 0.5, 0.1604], ["Ga", 0.5, 0.8333, 0.1604], ["Ga", 0.5, 0.3333, 0.1604], ["Ga", 0.6667, 0.6667, 0.1604], ["Ga", 0.8333, 1.0, 0.1604], ["Ga", 0.6667, 0.1667, 0.1604], ["Ga", 0.8333, 0.5, 0.1604], ["Ga", 0.0, 0.8333, 0.1604], ["Ga", 1.0, 0.3333, 0.1604], ["N", 0.0, 0.5, 0.1736], ["N", 0.1667, 0.8333, 0.1736], ["N", 0.0, 0.0, 0.1736], ["N", 0.1667, 0.3333, 0.1736], ["N", 0.3333, 0.6667, 0.1736], ["N", 0.3333, 0.1667, 0.1736], ["N", 0.5, 0.5, 0.1736], ["N", 0.6667, 0.8333, 0.1736], ["N", 0.5, 0.0, 0.1736], ["N", 0.6667, 0.3333, 0.1736], ["N", 0.8333, 0.6667, 0.1736], ["N", 0.8333, 0.1667, 0.1736], ["Ga", 0.0, 0.5, 0.2139], ["Ga", 0.1667, 0.8333, 0.2139], ["Ga", 0.0, 0.0, 0.2139], ["Ga", 0.1667, 0.3333, 0.2139], ["Ga", 0.3333, 0.6667, 0.2139], ["Ga", 0.3333, 0.1667, 0.2139], ["Ga", 0.5, 0.5, 0.2139], ["Ga", 0.6667, 0.8333, 0.2139], ["Ga", 0.5, 0.0, 0.2139], ["Ga", 0.6667, 0.3333, 0.2139], ["Ga", 0.8333, 0.6667, 0.2139], ["Ga", 0.8333, 0.1667, 0.2139], ["N", 0.1667, 0.6667, 0.2271], ["N", 0.3333, 1.0, 0.2271], ["N", 0.1667, 0.1667, 0.2271], ["N", 0.3333, 0.5, 0.2271], ["N", 0.5, 0.8333, 0.2271], ["N", 0.5, 0.3333, 0.2271], ["N", 0.6667, 0.6667, 0.2271], ["N", 0.8333, 1.0, 0.2271], ["N", 0.6667, 0.1667, 0.2271], ["N", 0.8333, 0.5, 0.2271], ["N", 0.0, 0.8333, 0.2271], ["N", 1.0, 0.3333, 0.2271], ["H", 0.3333, 1.0, 0.2481], ["H", 0.1667, 0.1667, 0.2481], ["H", 0.3333, 0.5, 0.2481], ["H", 0.5, 0.8333, 0.2481], ["H", 0.6667, 0.6667, 0.2481], ["H", 0.6667, 0.1667, 0.2481], ["H", 0.8333, 0.5, 0.2481], ["H", 0.0, 0.8333, 0.2481], ["H", 1.0, 0.3333, 0.2481], ["O", 0.6751, 0.14, 0.8032], ["P", 0.6494, 0.1591, 0.6259], ["P", 0.0001, 0.3324, 0.9545], ["O", 0.2573, 0.9656, 0.8613], ["P", 0.1936, 0.666, 0.6251], ["O", 0.7905, 0.1964, 0.6142], ["O", 0.8501, 0.5961, 0.8017], ["O", 0.5484, 0.4245, 0.8734], ["O", 0.9024, 0.5996, 0.8531], ["O", 0.9078, 0.4194, 0.8225], ["O", 0.6358, 0.2937, 0.6181], ["P", 0.0259, 0.359, 0.6797], ["O", 0.9702, 0.9008, 0.8598], ["O", 0.1939, 0.5118, 0.8964], ["O", 0.0575, 0.5306, 0.6152], ["P", 0.4954, 0.8022, 0.9525], ["P", 0.0251, 0.4368, 0.898], ["O", 0.9245, 0.648, 0.6626], ["O", 0.5592, 0.4773, 0.6133], ["O", 0.0114, 0.8232, 0.9199], ["O", 0.1795, 0.339, 0.6167], ["O", 0.1366, 0.8248, 0.963], ["O", 0.9451, 0.4363, 0.6716], ["O", 0.6371, 0.3343, 0.9632], ["O", 0.9639, 0.3419, 0.874], ["P", 0.006, 0.8258, 0.9506], ["O", 0.0851, 0.6451, 0.7022], ["O", 0.8718, 0.6962, 0.9626], ["O", 0.5566, 0.5533, 0.7572], ["O", 0.4512, 0.3539, 0.7231], ["O", 0.2767, 0.7029, 0.7864], ["O", 0.7071, 0.0687, 0.7019], ["O", 0.6971, 0.9379, 0.6582], ["P", 0.3438, 0.0508, 0.8384], ["O", 0.5189, 0.3516, 0.9217], ["O", 0.9489, 0.2695, 0.7048], ["O", 0.1333, 0.332, 0.9636], ["O", 0.0008, 0.4646, 0.9644], ["O", 0.6542, 0.7968, 0.6163], ["O", 0.355, 0.7818, 0.7357], ["P", 0.6352, 0.7787, 0.6473], ["O", 0.1497, 0.33, 0.7964], ["O", 0.0075, 0.9597, 0.962], ["P", 0.5287, 0.0606, 0.7961], ["P", 0.623, 0.0043, 0.676], ["O", 0.6297, 0.8076, 0.9627], ["O", 0.3552, 0.2911, 0.791], ["O", 0.9128, 0.0245, 0.6982], ["Tb", 0.3185, 0.6799, 0.6941], ["O", 0.4735, 0.9087, 0.6803], ["O", 0.3037, 0.3229, 0.8957], ["O", 0.8516, 0.1068, 0.745], ["Tb", 0.0074, 0.3023, 0.8316], ["O", 0.3789, 0.2232, 0.6146], ["O", 0.4287, 0.5783, 0.7158], ["O", 0.8674, 0.0507, 0.8391], ["P", 0.5064, 0.3376, 0.9538], ["O", 0.293, 0.4079, 0.7529], ["O", 0.2532, 0.0591, 0.814], ["O", 0.9944, 0.8942, 0.6511], ["O", 0.8637, 0.6991, 0.6165], ["P", 0.2895, 0.3876, 0.7842], ["O", 0.4455, 0.2088, 0.8454], ["P", 0.2585, 0.5957, 0.8681], ["P", 0.0712, 0.2123, 0.6326], ["O", 0.6773, 0.4048, 0.8339], ["O", 0.681, 0.8012, 0.8886], ["O", 0.747, 0.7339, 0.658], ["O", 0.9648, 0.104, 0.613], ["O", 0.1188, 0.1673, 0.8497], ["O", 0.8117, 0.5075, 0.7056], ["O", 0.8685, 0.1983, 0.9638], ["P", 0.314, 0.1349, 0.7845], ["O", 0.1436, 0.1464, 0.6497], ["O", 0.373, 0.2029, 0.9622], ["O", 0.2218, 0.7084, 0.8667], ["O", 0.1775, 0.4462, 0.6841], ["O", 0.9946, 0.3297, 0.9227], ["O", 0.1831, 0.7916, 0.6138], ["P", 0.8828, 0.7388, 0.6464], ["O", 0.4999, 0.6867, 0.6601], ["O", 0.5084, 0.5638, 0.9093], ["O", 0.1355, 0.9991, 0.6091], ["O", 0.3631, 0.6751, 0.9639], ["P", 0.5049, 0.3396, 0.6297], ["O", 0.9926, 0.2541, 0.6541], ["P", 0.8668, 0.1031, 0.7153], ["O", 0.2103, 0.6756, 0.6553], ["P", 0.4395, 0.4716, 0.7328], ["O", 0.4792, 0.9451, 0.7744], ["O", 0.4665, 0.1551, 0.7847], ["O", 0.2203, 0.4948, 0.8451], ["P", 0.549, 0.6426, 0.7818], ["O", 0.4241, 0.6674, 0.8739], ["P", 0.3837, 0.7789, 0.7656], ["Tb", 0.0527, 0.7578, 0.8788], ["O", 0.4972, 0.9385, 0.9603], ["O", 0.6625, 0.705, 0.8013], ["O", 0.2172, 0.0634, 0.7625], ["P", 0.942, 0.5623, 0.6906], ["O", 0.5263, 0.0279, 0.6142], ["O", 0.5037, 0.4674, 0.9642], ["O", 0.9901, 0.5473, 0.9044], ["O", 0.652, 0.1407, 0.6577], ["P", 0.5378, 0.7101, 0.8968], ["P", 0.595, 0.3201, 0.8589], ["P", 0.4535, 0.407, 0.899], ["O", 0.6462, 0.2565, 0.8783], ["P", 0.1509, 0.0076, 0.6409], ["O", 0.5096, 0.7442, 0.7671], ["P", 0.8507, 0.5183, 0.8261], ["P", 0.9837, 0.0329, 0.8498], ["O", 0.3227, 0.6668, 0.6122], ["O", 0.5133, 0.3442, 0.6594], ["O", 0.2614, 0.9992, 0.655], ["O", 0.4847, 0.7765, 0.9204], ["O", 0.4321, 0.993, 0.8237], ["O", 0.4035, 0.5284, 0.7971]]}, "structure_after_r2scan": {"lattice_angstrom": [[9.567, 5.524, 0.0], [-9.567, 5.524, 0.0], [0.0, 0.0, 48.563]], "sites_fractional": [["Ga", 0.007, 0.5041, 0.5781], ["Ga", 0.1645, 0.8329, 0.5776], ["Ga", 0.0073, 0.008, 0.5805], ["Ga", 0.171, 0.3377, 0.578], ["Ga", 0.3326, 0.6681, 0.5755], ["Ga", 0.3323, 0.1675, 0.5777], ["Ga", 0.5051, 0.4972, 0.5774], ["Ga", 0.6645, 0.8297, 0.578], ["Ga", 0.5001, 0.0003, 0.5759], ["Ga", 0.6664, 0.3309, 0.5754], ["Ga", 0.8364, 0.6717, 0.5784], ["Ga", 0.8379, 0.1658, 0.5796], ["N", 0.1666, 0.6676, 0.5622], ["N", 0.3328, 0.0009, 0.5651], ["N", 0.169, 0.1716, 0.5644], ["N", 0.3392, 0.5014, 0.5651], ["N", 0.5023, 0.8349, 0.5643], ["N", 0.5019, 0.3311, 0.5631], ["N", 0.6683, 0.6659, 0.5648], ["N", 0.8324, 0.9967, 0.566], ["N", 0.6697, 0.1666, 0.5636], ["N", 0.8351, 0.5014, 0.5666], ["N", 0.9993, 0.8358, 0.5646], ["N", 0.0011, 0.3335, 0.5655], ["Ga", 0.1663, 0.6669, 0.5235], ["Ga", 0.3327, 0.0, 0.5246], ["Ga", 0.1665, 0.1669, 0.5246], ["Ga", 0.3339, 0.4996, 0.5245], ["Ga", 0.5007, 0.8337, 0.5241], ["Ga", 0.4998, 0.3327, 0.5237], ["Ga", 0.6672, 0.6667, 0.5245], ["Ga", 0.8337, 0.9997, 0.5253], ["Ga", 0.6675, 0.1666, 0.5239], ["Ga", 0.8344, 0.501, 0.5249], ["Ga", 0.0, 0.8341, 0.5248], ["Ga", 0.9999, 0.3331, 0.525], ["N", 0.0, 0.5, 0.5111], ["N", 0.1667, 0.8333, 0.5111], ["N", 0.0, 0.0, 0.5111], ["N", 0.1667, 0.3333, 0.5111], ["N", 0.3333, 0.6667, 0.5111], ["N", 0.3333, 0.1667, 0.5111], ["N", 0.5, 0.5, 0.5111], ["N", 0.6667, 0.8333, 0.5111], ["N", 0.5, 0.0, 0.5111], ["N", 0.6667, 0.3333, 0.5111], ["N", 0.8333, 0.6667, 0.5111], ["N", 0.8333, 0.1667, 0.5111], ["Ga", 0.0, 0.5, 0.4708], ["Ga", 0.1667, 0.8333, 0.4708], ["Ga", 0.0, 0.0, 0.4708], ["Ga", 0.1667, 0.3333, 0.4708], ["Ga", 0.3333, 0.6667, 0.4708], ["Ga", 0.3333, 0.1667, 0.4708], ["Ga", 0.5, 0.5, 0.4708], ["Ga", 0.6667, 0.8333, 0.4708], ["Ga", 0.5, 0.0, 0.4708], ["Ga", 0.6667, 0.3333, 0.4708], ["Ga", 0.8333, 0.6667, 0.4708], ["Ga", 0.8333, 0.1667, 0.4708], ["N", 0.1667, 0.6667, 0.4576], ["N", 0.3333, 1.0, 0.4576], ["N", 0.1667, 0.1667, 0.4576], ["N", 0.3333, 0.5, 0.4576], ["N", 0.5, 0.8333, 0.4576], ["N", 0.5, 0.3333, 0.4576], ["N", 0.6667, 0.6667, 0.4576], ["N", 0.8333, 1.0, 0.4576], ["N", 0.6667, 0.1667, 0.4576], ["N", 0.8333, 0.5, 0.4576], ["N", 0.0, 0.8333, 0.4576], ["N", 1.0, 0.3333, 0.4576], ["Ga", 0.1667, 0.6667, 0.4173], ["Ga", 0.3333, 1.0, 0.4173], ["Ga", 0.1667, 0.1667, 0.4173], ["Ga", 0.3333, 0.5, 0.4173], ["Ga", 0.5, 0.8333, 0.4173], ["Ga", 0.5, 0.3333, 0.4173], ["Ga", 0.6667, 0.6667, 0.4173], ["Ga", 0.8333, 1.0, 0.4173], ["Ga", 0.6667, 0.1667, 0.4173], ["Ga", 0.8333, 0.5, 0.4173], ["Ga", 0.0, 0.8333, 0.4173], ["Ga", 1.0, 0.3333, 0.4173], ["N", 0.0, 0.5, 0.4041], ["N", 0.1667, 0.8333, 0.4041], ["N", 0.0, 0.0, 0.4041], ["N", 0.1667, 0.3333, 0.4041], ["N", 0.3333, 0.6667, 0.4041], ["N", 0.3333, 0.1667, 0.4041], ["N", 0.5, 0.5, 0.4041], ["N", 0.6667, 0.8333, 0.4041], ["N", 0.5, 0.0, 0.4041], ["N", 0.6667, 0.3333, 0.4041], ["N", 0.8333, 0.6667, 0.4041], ["N", 0.8333, 0.1667, 0.4041], ["Ga", 0.0, 0.5, 0.3638], ["Ga", 0.1667, 0.8333, 0.3638], ["Ga", 0.0, 0.0, 0.3638], ["Ga", 0.1667, 0.3333, 0.3638], ["Ga", 0.3333, 0.6667, 0.3638], ["Ga", 0.3333, 0.1667, 0.3638], ["Ga", 0.5, 0.5, 0.3638], ["Ga", 0.6667, 0.8333, 0.3638], ["Ga", 0.5, 0.0, 0.3638], ["Ga", 0.6667, 0.3333, 0.3638], ["Ga", 0.8333, 0.6667, 0.3638], ["Ga", 0.8333, 0.1667, 0.3638], ["N", 0.1667, 0.6667, 0.3507], ["N", 0.3333, 1.0, 0.3507], ["N", 0.1667, 0.1667, 0.3507], ["N", 0.3333, 0.5, 0.3507], ["N", 0.5, 0.8333, 0.3507], ["N", 0.5, 0.3333, 0.3507], ["N", 0.6667, 0.6667, 0.3507], ["N", 0.8333, 1.0, 0.3507], ["N", 0.6667, 0.1667, 0.3507], ["N", 0.8333, 0.5, 0.3507], ["N", 0.0, 0.8333, 0.3507], ["N", 1.0, 0.3333, 0.3507], ["H", 0.3333, 1.0, 0.3297], ["H", 0.1667, 0.1667, 0.3297], ["H", 0.3333, 0.5, 0.3297], ["H", 0.5, 0.8333, 0.3297], ["H", 0.6667, 0.6667, 0.3297], ["H", 0.6667, 0.1667, 0.3297], ["H", 0.8333, 0.5, 0.3297], ["H", 0.0, 0.8333, 0.3297], ["H", 1.0, 0.3333, 0.3297], ["Ga", 0.9993, 0.4996, 0.0017], ["Ga", 0.163, 0.8328, 0.9998], ["Ga", 0.0, 0.9958, 0.999], ["Ga", 0.1632, 0.3331, 0.0002], ["Ga", 0.3325, 0.6657, 0.0015], ["Ga", 0.3351, 0.1691, 0.9997], ["Ga", 0.4997, 0.4994, 0.0022], ["Ga", 0.6644, 0.8312, 0.0], ["Ga", 0.4983, 0.9939, 0.9985], ["Ga", 0.6646, 0.3341, 0.0003], ["Ga", 0.8367, 0.6699, 0.9994], ["Ga", 0.835, 0.1687, 0.0004], ["N", 0.1666, 0.6678, 0.0131], ["N", 0.3344, 0.0002, 0.0115], ["N", 0.1661, 0.1663, 0.0118], ["N", 0.3311, 0.498, 0.0133], ["N", 0.5, 0.8327, 0.0144], ["N", 0.4994, 0.3323, 0.0149], ["N", 0.6683, 0.6673, 0.0128], ["N", 0.8331, 0.9993, 0.0118], ["N", 0.6639, 0.1644, 0.0115], ["N", 0.8317, 0.5003, 0.0128], ["N", 0.9999, 0.8334, 0.0148], ["N", 0.9991, 0.333, 0.0151], ["Ga", 0.1667, 0.6673, 0.0535], ["Ga", 0.3337, 0.0, 0.0526], ["Ga", 0.1665, 0.1664, 0.0528], ["Ga", 0.3326, 0.4994, 0.0536], ["Ga", 0.5004, 0.8338, 0.0539], ["Ga", 0.4998, 0.3328, 0.0541], ["Ga", 0.6677, 0.6673, 0.0533], ["Ga", 0.8337, 0.9998, 0.0528], ["Ga", 0.6659, 0.1661, 0.0528], ["Ga", 0.8329, 0.5004, 0.0532], ["Ga", 0.9999, 0.8334, 0.0538], ["Ga", 0.0001, 0.3332, 0.0542], ["N", 0.0, 0.5, 0.0667], ["N", 0.1667, 0.8333, 0.0667], ["N", 0.0, 0.0, 0.0667], ["N", 0.1667, 0.3333, 0.0667], ["N", 0.3333, 0.6667, 0.0667], ["N", 0.3333, 0.1667, 0.0667], ["N", 0.5, 0.5, 0.0667], ["N", 0.6667, 0.8333, 0.0667], ["N", 0.5, 0.0, 0.0667], ["N", 0.6667, 0.3333, 0.0667], ["N", 0.8333, 0.6667, 0.0667], ["N", 0.8333, 0.1667, 0.0667], ["Ga", 0.0, 0.5, 0.107], ["Ga", 0.1667, 0.8333, 0.107], ["Ga", 0.0, 0.0, 0.107], ["Ga", 0.1667, 0.3333, 0.107], ["Ga", 0.3333, 0.6667, 0.107], ["Ga", 0.3333, 0.1667, 0.107], ["Ga", 0.5, 0.5, 0.107], ["Ga", 0.6667, 0.8333, 0.107], ["Ga", 0.5, 0.0, 0.107], ["Ga", 0.6667, 0.3333, 0.107], ["Ga", 0.8333, 0.6667, 0.107], ["Ga", 0.8333, 0.1667, 0.107], ["N", 0.1667, 0.6667, 0.1201], ["N", 0.3333, 1.0, 0.1201], ["N", 0.1667, 0.1667, 0.1201], ["N", 0.3333, 0.5, 0.1201], ["N", 0.5, 0.8333, 0.1201], ["N", 0.5, 0.3333, 0.1201], ["N", 0.6667, 0.6667, 0.1201], ["N", 0.8333, 1.0, 0.1201], ["N", 0.6667, 0.1667, 0.1201], ["N", 0.8333, 0.5, 0.1201], ["N", 0.0, 0.8333, 0.1201], ["N", 1.0, 0.3333, 0.1201], ["Ga", 0.1667, 0.6667, 0.1604], ["Ga", 0.3333, 1.0, 0.1604], ["Ga", 0.1667, 0.1667, 0.1604], ["Ga", 0.3333, 0.5, 0.1604], ["Ga", 0.5, 0.8333, 0.1604], ["Ga", 0.5, 0.3333, 0.1604], ["Ga", 0.6667, 0.6667, 0.1604], ["Ga", 0.8333, 1.0, 0.1604], ["Ga", 0.6667, 0.1667, 0.1604], ["Ga", 0.8333, 0.5, 0.1604], ["Ga", 0.0, 0.8333, 0.1604], ["Ga", 1.0, 0.3333, 0.1604], ["N", 0.0, 0.5, 0.1736], ["N", 0.1667, 0.8333, 0.1736], ["N", 0.0, 0.0, 0.1736], ["N", 0.1667, 0.3333, 0.1736], ["N", 0.3333, 0.6667, 0.1736], ["N", 0.3333, 0.1667, 0.1736], ["N", 0.5, 0.5, 0.1736], ["N", 0.6667, 0.8333, 0.1736], ["N", 0.5, 0.0, 0.1736], ["N", 0.6667, 0.3333, 0.1736], ["N", 0.8333, 0.6667, 0.1736], ["N", 0.8333, 0.1667, 0.1736], ["Ga", 0.0, 0.5, 0.2139], ["Ga", 0.1667, 0.8333, 0.2139], ["Ga", 0.0, 0.0, 0.2139], ["Ga", 0.1667, 0.3333, 0.2139], ["Ga", 0.3333, 0.6667, 0.2139], ["Ga", 0.3333, 0.1667, 0.2139], ["Ga", 0.5, 0.5, 0.2139], ["Ga", 0.6667, 0.8333, 0.2139], ["Ga", 0.5, 0.0, 0.2139], ["Ga", 0.6667, 0.3333, 0.2139], ["Ga", 0.8333, 0.6667, 0.2139], ["Ga", 0.8333, 0.1667, 0.2139], ["N", 0.1667, 0.6667, 0.2271], ["N", 0.3333, 1.0, 0.2271], ["N", 0.1667, 0.1667, 0.2271], ["N", 0.3333, 0.5, 0.2271], ["N", 0.5, 0.8333, 0.2271], ["N", 0.5, 0.3333, 0.2271], ["N", 0.6667, 0.6667, 0.2271], ["N", 0.8333, 1.0, 0.2271], ["N", 0.6667, 0.1667, 0.2271], ["N", 0.8333, 0.5, 0.2271], ["N", 0.0, 0.8333, 0.2271], ["N", 1.0, 0.3333, 0.2271], ["H", 0.3333, 1.0, 0.2481], ["H", 0.1667, 0.1667, 0.2481], ["H", 0.3333, 0.5, 0.2481], ["H", 0.5, 0.8333, 0.2481], ["H", 0.6667, 0.6667, 0.2481], ["H", 0.6667, 0.1667, 0.2481], ["H", 0.8333, 0.5, 0.2481], ["H", 0.0, 0.8333, 0.2481], ["H", 1.0, 0.3333, 0.2481], ["O", 0.6708, 0.1606, 0.7969], ["P", 0.6422, 0.1601, 0.6264], ["P", 0.9964, 0.342, 0.9534], ["O", 0.2315, 0.9793, 0.8543], ["P", 0.1823, 0.6662, 0.6252], ["O", 0.7838, 0.1998, 0.6148], ["O", 0.8113, 0.6067, 0.7987], ["O", 0.5214, 0.4397, 0.8738], ["O", 0.8807, 0.6292, 0.8499], ["O", 0.8811, 0.4412, 0.8218], ["O", 0.6261, 0.2925, 0.6179], ["P", 0.0207, 0.3665, 0.6811], ["O", 0.9586, 0.9362, 0.8619], ["O", 0.1798, 0.5278, 0.8951], ["O", 0.0509, 0.5272, 0.615], ["P", 0.4899, 0.8094, 0.9522], ["P", 0.0108, 0.45, 0.8968], ["O", 0.8981, 0.6387, 0.6629], ["O", 0.5486, 0.4754, 0.6137], ["O", 0.0075, 0.832, 0.9197], ["O", 0.1839, 0.3444, 0.6168], ["O", 0.1337, 0.83, 0.9626], ["O", 0.9336, 0.4373, 0.673], ["O", 0.6349, 0.3448, 0.9626], ["O", 0.9501, 0.3529, 0.8732], ["P", 0.0028, 0.8312, 0.9503], ["O", 0.0642, 0.6522, 0.7024], ["O", 0.869, 0.7011, 0.9623], ["O", 0.5553, 0.6143, 0.7599], ["O", 0.4745, 0.4198, 0.7247], ["O", 0.26, 0.7526, 0.7913], ["O", 0.7016, 0.0649, 0.7017], ["O", 0.6796, 0.9375, 0.6569], ["P", 0.3262, 0.078, 0.8338], ["O", 0.5128, 0.3668, 0.9216], ["O", 0.9413, 0.2659, 0.7047], ["O", 0.129, 0.3401, 0.9627], ["O", 0.9974, 0.4732, 0.9643], ["O", 0.6449, 0.7979, 0.6157], ["O", 0.3124, 0.7901, 0.7388], ["P", 0.6189, 0.7777, 0.6466], ["O", 0.1346, 0.3665, 0.793], ["O", 0.0039, 0.9643, 0.962], ["P", 0.5226, 0.1015, 0.7926], ["P", 0.6126, 0.0049, 0.6763], ["O", 0.6241, 0.8138, 0.9622], ["O", 0.3446, 0.3309, 0.7905], ["O", 0.9089, 0.0288, 0.6921], ["Tb", 0.2943, 0.6977, 0.6969], ["O", 0.4625, 0.915, 0.681], ["O", 0.2804, 0.3059, 0.8989], ["O", 0.8542, 0.0842, 0.7423], ["Tb", 0.9874, 0.3293, 0.8288], ["O", 0.3695, 0.2205, 0.6145], ["O", 0.4368, 0.6333, 0.7167], ["O", 0.8531, 0.085, 0.8423], ["P", 0.5031, 0.347, 0.9534], ["O", 0.2957, 0.4561, 0.7521], ["O", 0.2465, 0.0883, 0.8077], ["O", 0.9801, 0.8894, 0.6517], ["O", 0.8495, 0.6985, 0.6166], ["P", 0.2796, 0.4274, 0.7832], ["O", 0.4132, 0.2334, 0.844], ["P", 0.2433, 0.6177, 0.8674], ["P", 0.0687, 0.2216, 0.6327], ["O", 0.6495, 0.4269, 0.8333], ["O", 0.6625, 0.7834, 0.8891], ["O", 0.7311, 0.7347, 0.6577], ["O", 0.9621, 0.1204, 0.612], ["O", 0.1099, 0.1915, 0.8441], ["O", 0.7918, 0.4975, 0.7067], ["O", 0.8652, 0.2072, 0.963], ["P", 0.3191, 0.1832, 0.7807], ["O", 0.129, 0.1446, 0.6498], ["O", 0.3717, 0.2102, 0.962], ["O", 0.2103, 0.7329, 0.8675], ["O", 0.1699, 0.4596, 0.6872], ["O", 0.9886, 0.3439, 0.9219], ["O", 0.1641, 0.7871, 0.6136], ["P", 0.8651, 0.7355, 0.6468], ["O", 0.4815, 0.685, 0.6582], ["O", 0.4615, 0.559, 0.9101], ["O", 0.12, 0.9967, 0.6097], ["O", 0.3583, 0.6818, 0.9637], ["P", 0.4946, 0.3371, 0.6298], ["O", 0.9988, 0.2728, 0.6539], ["P", 0.8647, 0.096, 0.7126], ["O", 0.1952, 0.6761, 0.6554], ["P", 0.4496, 0.5292, 0.7343], ["O", 0.4447, 0.9859, 0.7709], ["O", 0.4753, 0.212, 0.7838], ["O", 0.2012, 0.5205, 0.8437], ["P", 0.5327, 0.6912, 0.785], ["O", 0.4091, 0.6855, 0.8733], ["P", 0.3563, 0.8146, 0.7683], ["Tb", 0.036, 0.7801, 0.8757], ["O", 0.4924, 0.9453, 0.9606], ["O", 0.6398, 0.7532, 0.8057], ["O", 0.2405, 0.124, 0.7559], ["P", 0.9213, 0.5591, 0.6914], ["O", 0.5215, 0.0281, 0.6143], ["O", 0.4984, 0.4745, 0.9646], ["O", 0.9712, 0.5567, 0.9031], ["O", 0.6419, 0.1429, 0.6581], ["P", 0.5169, 0.7101, 0.8966], ["P", 0.5653, 0.337, 0.8573], ["P", 0.4279, 0.4075, 0.9], ["O", 0.613, 0.2659, 0.8757], ["P", 0.1344, 0.0048, 0.6414], ["O", 0.4891, 0.7911, 0.7707], ["P", 0.8227, 0.5404, 0.8236], ["P", 0.9726, 0.0649, 0.8497], ["O", 0.3153, 0.6749, 0.6124], ["O", 0.5028, 0.3394, 0.6594], ["O", 0.2466, 0.9984, 0.6552], ["O", 0.4778, 0.7901, 0.9202], ["O", 0.4355, 0.0409, 0.8214], ["O", 0.3858, 0.5661, 0.798]]}, "definitions": "The barrier for holes is the channel's valence edge less the insulator's, and that for electrons is the insulator's conduction edge less the channel's. By our own rule, the glass's valence edge passes over one filled level for every 20 anions, which in oxides usually puts it 0.2 to 0.7 eV under the highest, and with nitrogen can put it further. Its conduction edge passes over up to as many empty levels that are spread over fewer than ten atoms.", "run_times": ["r²SCAN and HSE06 on the channel's crystal in our DFT code (4 atoms): 11 s on 16 vCPUs (Intel Xeon).", "melt, quench and vibrations of the glass with PET-MAD, 6 runs (109 atoms): 828 to 916 s each on 4 vCPUs (Intel Xeon).", "r²SCAN relaxation of the glass in our DFT code, 6 runs (109 atoms): 423 to 2,492 s each on 16 vCPUs (Intel Xeon).", "levels of the glass in our DFT code, once with HSE06 and twice with dielectric-dependent PBE0, 6 runs (109 atoms): 399 to 533 s each on 16 vCPUs (Intel Xeon).", "melt and quench of the insulator on the channel with PET-MAD, 10 runs (286 atoms): 1,171 to 1,795 s each on 16 vCPUs (AMD EPYC).", "r²SCAN relaxation of the stack in our DFT code, 10 runs (376 atoms): 745 to 2,177 s each on 16 vCPUs (Intel Xeon)."]}